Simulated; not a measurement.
{"formula": "LaH2", "space_group": "Fm-3m", "property": "relaxed structure and ground state", "method": {"name": "r²SCANh", "program": "dft", "in_general": "The crystal is relaxed with density functional theory in a plane-wave PAW code, using r²SCANh, a hybrid of r²SCAN with a tenth of exact exchange, with spin. DFT starts from a learned potential's guess (PET-MAD or PET-OMat) where that lies near the starting structure, and from the starting structure too where the guess goes far. A few collinear magnetic orders are tried wherever a moment survives, and the relaxation keeps the starting symmetry unless such an order lowers it. All this is at 0 K, for perfectly ordered crystals, without zero-point energy, spin–orbit coupling, a Hubbard U or long-range dispersion forces. Here r²SCAN relaxes each crystal first and searches its magnetic orders. r²SCANh then relaxes it again on a coarser k-mesh, and its energy is corrected to the usual mesh by the change that r²SCAN shows between the two. That leaves an error of about 2 meV per atom in an insulator, and up to 20 in a metal. Where both functionals give a crystal no moments and a gap of over 0.15 eV, and r²SCAN shows that the coarser mesh displaces its structure, that is corrected in the same way."}, "notes": ["r²SCANh began from r²SCAN's result, and ran on a coarser k-mesh. Its energy is corrected to the usual mesh by the change that r²SCAN shows between the two, which in a metal leaves it uncertain by 5 to 20 meV per atom."], "structure": {"cell": {"a": 5.666}, "sites": [["La", "4a", 0, 0, 0], ["H", "8c", 0.25, 0.25, 0.25]], "relaxed_in": "r²SCANh", "starting_structure": "a measured one from the Crystallography Open Database", "before_relaxation": {"space_group": "Fm-3m", "cell": {"a": 5.658}, "sites": [["La", "4a", 0, 0, 0], ["H", "8c", 0.25, 0.25, 0.25]]}}, "values": {"volume_Å3_per_atom": 15.16, "density_g_per_cm3": 5.15, "formation_energy_eV_per_atom": -0.773, "band_gap_eV": 0.0, "magnetic_order": "none"}, "measured": ["Measured at an unlisted temperature: a = 5.658 Å (Zeitschrift für Physikalische Chemie (Frankfurt Am Main) 114, 45, 1979; COD 1538926). The relaxed volume is 0.4% larger."], "notes_on_the_results": {"notes": ["Relaxed LaH₂: space group Fm-3m, 3 atoms in the primitive cell, 15.16 Å³ per atom, 5.15 g/cm³", "Neighbours: La has 8 H at 2.45 Å and 12 La at 4.01 Å [LaH₈ cube]. H has 4 La at 2.45 Å.", "Formation energy: −0.773 eV per atom, from double hcp La (space group P6_3/mmc) and H₂ molecules.", "Magnetism: no moments. No lower state with moments came from a search in r²SCAN.", "r²SCAN had relaxed the crystal to 15.16 Å³ per atom.", "Band gap (r²SCANh): none, so it is a metal."]}, "run_times": {"this_calculation": ["r²SCAN single point, 6 runs (3 atoms): from 4 s (9×9×9 k-mesh, light settings) to 6 s (17×17×17 k-mesh) on 4 vCPUs, summing to 29 s.", "r²SCAN relaxation, 2 runs (3 atoms): 3 s (9×9×9 k-mesh, 4 steps) and 10 s (17×17×17 k-mesh, 5 steps) on 4 vCPUs (AMD EPYC).", "r²SCANh relaxation (3 atoms, 8×8×8 k-mesh, 2 steps): 12 s on 16 vCPUs (AMD EPYC).", "Together these used 6.0 vCPU-minutes."]}}